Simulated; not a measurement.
{"formula": "MnInMoF6", "space_group": "P-31c", "property": "dielectric response", "method": {"name": "r²SCAN+U (U = 1.7 eV on Mn and 2.7 eV on Mo) finite displacements for the vibrations and the Born charges, by forces and Berry phases, and HSE06 perturbation theory for the electronic permittivity, at 0 K, in its magnetic order", "program": "dft", "known_error": "In our tests of this method on magnetic insulators in which HSE06 gave a value, most of them with a U, the electronic permittivity was typically 5% from the measured one (12 crystals, whose mean errors reached 10%), and the static one typically 7% (15, many measured at room temperature, whose mean errors reached 21%), but no tested crystal had a moment on a 4d or 5d metal."}, "notes": ["Perturbation theory here doesn't take r²SCAN with spin, so the electronic permittivity is HSE06's, on the same structure.", "The indices and the reflectance, at normal incidence, hold well below the gap and above the vibrations, and the polarisability is by Clausius and Mossotti's relation. A single permittivity is a mean over directions, and the single index and the reflectance follow from the mean electronic permittivity. The principal indices are listed lowest first, and the birefringence is their spread.", "Tensors have x along a and y in the plane of a and b, and a Born tensor is that of the atom at its site's listed position, with a row for each direction of the field.", "The listed frequencies are harmonic, at Γ and transverse, with each degenerate set given once. Stability away from Γ wasn't calculated.", "The remaining notes are on the crystal's structure and ground state.", "The gap in r²SCAN+U may be too narrow, but a U on Mo or W can also open a gap in a crystal that is really a metal.", "r²SCAN+U can choose the wrong magnetic order, or give one to a crystal that really has none."], "caution": "The crystal's structure or ground state is in some doubt; see the notes after the results.", "structure": {"cell": {"a": 5.67, "c": 11.472}, "sites": [["Mn", "2c", "1/3", "2/3", 0.25], ["In", "2b", 0, 0, 0], ["Mo", "2d", "2/3", "1/3", 0.25], ["F", "12i", 0.0079, 0.3717, 0.6551]], "relaxed_in": "r²SCAN+U (U = 1.7 eV on Mn and 2.7 eV on Mo)", "starting_structure": "a calculated one from the Alexandria database"}, "values": {"static_permittivity": 10.6, "electronic_permittivity": 2.55, "ionic_permittivity": 8.06, "refractive_index": 1.6, "principal_refractive_indices": [1.582, 1.604, 1.604], "birefringence": 0.021, "reflectance_below_the_gap": 0.053, "electronic_polarisability_Å3_per_formula_unit": 13.0, "static_permittivity_tensor": [[8.75, 0, 0], [0, 8.75, 0], [0, 0, 14.3]], "electronic_permittivity_tensor": [[2.57, 0, 0], [0, 2.57, 0], [0, 0, 2.5]], "born_charges_e": [{"site": "Mn", "mean": 2.38, "tensor": [[2.64, 0, 0], [0, 2.64, 0], [0, 0, 1.85]]}, {"site": "In", "mean": 1.78, "tensor": [[1.55, -0.06, 0], [0.06, 1.55, 0], [0, 0, 2.24]]}, {"site": "Mo", "mean": 3.23, "tensor": [[3.48, 0, 0], [0, 3.48, 0], [0, 0, 2.74]]}, {"site": "F", "mean": -1.23, "tensor": [[-1.19, -0.23, 0.1], [-0.24, -1.36, -0.65], [0.08, -0.65, -1.14]]}], "infrared_active_frequencies_cm-1": [47, 56, 58, 99, 106, 130, 167, 218, 230, 286, 324, 398, 420, 420], "permittivity_that_each_adds": [0.0, 3.31, 2.56, 0.13, 0.0, 0.07, 0.23, 0.03, 0.19, 0.16, 0.57, 0.07, 0.47, 0.28], "other_optical_frequencies_cm-1": [37, 54, 88, 109, 112, 148, 152, 164, 170, 222, 243, 303, 331, 369, 371, 406, 429, 488, 488, 494], "highest_polar_longitudinal_frequency_cm-1": 504}, "ground_state": {"method": "r²SCAN+U", "program": "dft", "energy_above_hull_meV_per_atom": 65, "magnetic_order": "ferromagnetic", "kind_of_order_is_decided_in_this_method": false}, "notes_on_the_results": {"notes": ["Of the 8.06 that the ions add to the mean permittivity, 3.31 comes from the vibration at 56 cm⁻¹ (kinetic energy 66% In, 20% F and 14% Mo) and 2.56 from that at 58 cm⁻¹ (69% In, 15% F and 10% Mo). The polar vibrations' mean frequency, weighted by what each adds and taken over inverse squares, is 66 cm⁻¹.", "The lowest optical vibration's kinetic energy is 44% F, 36% Mo and 20% Mn, and the highest one's 69% F and 26% Mo.", "The structure's symmetry forbids piezoelectricity.", "For comparison, the crystal was relaxed again and calculated wholly in PBEsol, with a U of 3.9 eV on Mn and 4.38 eV on Mo. Its volume there is 0.9% smaller. Its gap on the k-mesh is then 3.29 eV. That gives a mean electronic permittivity of 2.74 and a static one of 9.91, with the lowest vibration at 38 cm⁻¹. That relaxation, and any run in PBEsol with phonons or Berry phases, count in this record's times, but not in its values.", "The remaining notes are on the crystal's structure and ground state.", "The lowest calculated mixture of competing phases rests on the fitted energy of Mo, with which that metal's compounds are usually off by 0.1 eV for each of its atoms, and seldom by over 0.3. Alloys and other metal-rich compounds of Mo are left out in r²SCAN+U, and one of them might lower the mixture.", "The magnetic order is undecided, since the lowest states are too close to rank with confidence.", "The gap depends on the order: in r²SCAN+U and on the same k-points, another state, with opposed spins and no net moment, has a gap that is 0.28 eV wider."]}, "run_times": {"this_property": ["r²SCAN+U finite-difference Γ-point phonons with their ground state (18 atoms, 32 k-points, spin-polarised): 2.2 min on 16 vCPUs (Intel Xeon).", "r²SCAN+U single point with Berry-phase polarisation (18 atoms, 32 k-points, spin-polarised): 21 s on 4 vCPUs (Intel Xeon).", "r²SCAN+U single point with Berry-phase polarisation, 9 runs (18 atoms, 32 k-points, spin-polarised): 13 to 23 s each on 16 vCPUs (Intel Xeon), summing to 2.5 min.", "HSE06 single point (18 atoms, 12 k-points, spin-polarised): 28 s on 16 vCPUs (Intel Xeon).", "HSE06 DFPT permittivity and Born charges with their ground state (18 atoms, 12 k-points, further k-points of its own for the field's response, spin-polarised): 3.0 min on 32 vCPUs (Intel Xeon).", "PBEsol+U single point (18 atoms, 32 k-points, spin-polarised): 18 s on 4 vCPUs (Intel Xeon).", "PBEsol+U relaxation (18 atoms, 32 k-points, spin-polarised, 7 steps): 53 s on 4 vCPUs (Intel Xeon).", "PBEsol+U relaxation (18 atoms, 150 k-points, spin-polarised, 2 steps): 11 s on 16 vCPUs (Intel Xeon).", "PBEsol+U single point with band energies, 3 runs (18 atoms, 150 k-points, spin-polarised): from 8 s (bands at 21 k-points) to 15 s (bands at 37 k-points) on 16 vCPUs, summing to 37 s.", "PBEsol+U DFPT Γ-point phonons, permittivity and Born charges with their ground state (18 atoms, 32 k-points, further k-points of its own for the field's response, spin-polarised): 1.7 min on 16 vCPUs (Intel Xeon).", "Together these used 3.8 vCPU-hours."]}}